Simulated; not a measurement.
{"material": "amorphous SiO₂/largely crystalline HfO₂ with an oxide layer of 50% Ca and 50% Sm", "family": "dipole layers between amorphous silica and largely crystalline hafnia", "design": {"dopant": "Sm", "codopant": "Ca", "share": 50}, "added_cations_1e14_per_cm2": {"Ca": 3.63, "Sm": 3.63}, "method": "Learned potentials made this structure. NEP89 quenched the two films, and PET-MAD relaxed them, and then, with every mass set to 25 u, melted the middle of the stack at 5000 K, held it at 3200 K for 4.5 ps, cooled it to 1400 K in 9 ps and then to 100 K, and relaxed it. r²SCAN in our DFT code at 500 eV (PAW, Γ point, dipole correction) then relaxed it for up to 12 steps, towards 0.12 eV/Å. Atoms tagged 0 stayed where the potentials put them, and those tagged 2 moved as one body. The undoped stacks' and crystalline oxides' values were calculated beforehand in our DFT code, with the same PAW files. A threshold shift is the vacuum step of a blank, which is the same stack with a layer of HfO₂, less this stack's. The learned potential is poor for open 4f shells, so it melted Y in place of Sm, and only the DFT relaxation tells the two apart. There Sm is trivalent, with its 4f electrons held in the core, so their levels are left out of the gap.", "check_against_measurements": "This method missed its check: for six elements, differences between mean shifts were 0.32 V off, where 0.25 was allowed and predicting no change gives 0.44. That supports a large change's direction, and not its size. The other quantities are unchecked. No measured shift was compared for Ca. No measured shift was compared for Sm.", "limits": "There is no silicon channel, gate metal or fixed charge, and the layer was put at the interface by hand. The potentials have no explicit long-range electrostatics. PET-MAD's energies favour large dipoles more than r²SCAN's do, so it probably exaggerates differences between layers. The slab's free faces can set its gap. The melt's height is fixed by an assumed volume for each oxide, which the added thickness mostly repeats.", "note": "This is one small glass. Its step scatters from glass to glass by 0.6 to 1.2 V, depending on the layer, so only the mean of many is a prediction. A state's shares are as our DFT code divides it among the atoms, and another division would give other shares.", "caution": "Some of these results are doubtful; see the notes after them.", "zero_of_the_shifts": "The blank only adds HfO₂ to HfO₂, which should shift nothing, yet its vacuum step lies 0.26 ± 0.05 V from that of the stack with no layer, for an unknown cause. So the zero of these shifts is unsure by about that much, and those from the blank were mostly more negative than the measured ones.", "threshold_shift_of_all_cells_V": {"mean": -0.645, "standard_error": 0.078, "cells": 128, "mean_from_the_stack_with_no_layer": -0.38}, "r2SCAN": {"vacuum_step_hafnia_less_silica_eV": 0.069, "slab_gap_eV": 3.304, "highest_filled_state_shares": {"Si": 0.0, "O": 0.95, "Hf": 0.05, "Sm": 0.0, "Ca": 0.0}, "lowest_empty_state_shares": {"Si": 0.05, "O": 0.5, "Hf": 0.0, "Sm": 0.41, "Ca": 0.03}, "threshold_shift_V": -1.762, "largest_force_left_eV_per_angstrom": 0.084, "dopants": {"Ca": {"effective_coordination_number": 4.67, "oxygen_bond_angstrom": 2.315, "share_of_its_oxygens_on_Si": 0.41, "share_of_its_oxygens_on_Hf": 0.59}, "Sm": {"effective_coordination_number": 4.82, "oxygen_bond_angstrom": 2.296, "share_of_its_oxygens_on_Si": 0.65, "share_of_its_oxygens_on_Hf": 0.35}}, "Si_O_Si_bridges": 41, "oxygens_on_one_Si": 14, "O_O_bonds": 0}, "structure_from_the_learned_potentials": {"cell_angstrom": [10.5, 10.5, 29.0], "elements": "Si O O O O O Si O O O O O Si Si O Si O O O Si O O O Si O Si Si Si O O Si Si O Si Si Si O O O Si Si O Si O O Si O O O O O Si O Si O O O O Si O Si O Si O O O O O O O O O O O O O O O Hf Hf O O O O O Hf Hf Hf Hf O O O O O O O Hf O Hf Hf O Hf O Hf Hf O O O O O Hf O O O O O O Hf O O O Hf O O Hf Hf O Hf O O Hf O Hf Hf O Hf O O O O O O Hf Hf Sm O O Ca Sm Ca O O O O Sm Ca Sm Ca O O O O", "tags": "110111110011111110000100100001110110001000001000001010101010001011100111111222121221212111212211212222212221112112122112121111122212212211122211111111111111111111", "positions_angstrom": [[9.669, 2.764, 11.402], [8.398, 8.425, 13.376], [5.498, 1.942, 7.829], [7.046, 6.118, 13.594], [4.612, 1.73, 12.294], [3.67, 8.107, 9.901], [2.649, 6.909, 9.447], [1.165, 3.471, 18.017], [8.62, 5.064, 6.73], [3.021, 6.167, 8.036], [2.091, 1.064, 12.185], [7.113, 4.54, 11.334], [5.084, 8.432, 10.611], [5.059, 0.193, 12.844], [4.737, 5.009, 12.458], [6.95, 3.549, 16.19], [8.943, 6.423, 11.828], [2.45, 4.68, 5.827], [6.457, 4.384, 8.058], [3.416, 8.642, 6.29], [3.221, 0.674, 7.469], [8.241, 5.894, 9.278], [1.993, 8.897, 7.086], [6.089, 3.212, 7.007], [1.44, 5.515, 16.184], [8.752, 9.887, 7.352], [2.376, 6.126, 6.521], [6.188, 8.374, 7.841], [5.011, 3.895, 6.004], [3.627, 1.592, 9.931], [3.1, 5.067, 12.029], [3.211, 1.979, 11.45], [9.232, 0.253, 6.052], [8.401, 5.292, 10.781], [8.557, 6.829, 13.372], [0.744, 7.982, 7.613], [3.233, 3.182, 7.822], [9.786, 8.64, 7.524], [1.17, 7.567, 9.158], [7.53, 5.58, 7.845], [8.826, 3.444, 6.631], [0.48, 1.343, 7.67], [0.002, 1.269, 6.11], [3.533, 9.895, 5.26], [9.631, 6.284, 14.49], [3.462, 3.5, 6.223], [7.404, 2.807, 6.159], [4.726, 8.61, 7.224], [8.807, 0.345, 8.671], [3.287, 2.171, 5.316], [2.796, 5.852, 10.641], [3.953, 1.818, 8.371], [8.313, 2.09, 11.976], [2.821, 0.724, 5.863], [2.233, 5.629, 13.215], [9.991, 2.781, 5.703], [2.826, 3.51, 11.624], [9.069, 2.975, 8.173], [5.565, 6.38, 12.939], [6.768, 6.92, 7.423], [9.789, 1.638, 8.73], [0.836, 6.633, 6.683], [0.939, 1.477, 13.318], [7.237, 9.408, 7.178], [5.033, 9.801, 11.481], [10.276, 1.754, 10.261], [0.223, 2.827, 12.644], [3.229, 7.18, 5.609], [1.272, 0.677, 5.349], [9.63, 4.211, 10.738], [6.598, 7.053, 18.204], [6.184, 8.631, 9.44], [0.982, 5.334, 19.75], [8.978, 5.495, 20.078], [8.964, 1.753, 20.053], [10.054, 5.338, 23.691], [1.997, 5.343, 23.73], [7.565, 3.595, 21.922], [2.407, 1.896, 18.472], [0.849, 0.088, 23.311], [3.645, 3.574, 18.079], [10.092, 3.587, 21.733], [1.998, 8.837, 23.73], [4.144, 10.17, 14.02], [4.799, 5.349, 23.672], [10.389, 0.082, 19.582], [3.43, 8.842, 22.195], [5.015, 3.579, 19.567], [2.339, 5.267, 18.183], [0.858, 8.649, 15.699], [4.8, 1.849, 23.674], [3.779, 8.799, 19.959], [10.091, 7.089, 21.734], [4.84, 7.094, 21.713], [1.003, 1.831, 19.963], [9.032, 0.064, 17.961], [8.682, 5.345, 22.218], [4.032, 6.512, 17.857], [8.682, 1.845, 22.218], [0.85, 7.09, 23.312], [7.568, 7.097, 21.922], [6.09, 0.097, 23.305], [4.799, 8.847, 23.669], [7.744, 5.341, 18.458], [0.851, 3.589, 23.312], [2.311, 0.089, 21.912], [4.839, 3.592, 21.717], [6.228, 5.2, 19.78], [6.551, 0.543, 13.362], [8.919, 8.793, 19.972], [6.092, 3.596, 23.305], [6.328, 3.413, 17.769], [1.183, 0.378, 17.864], [7.239, 5.347, 23.735], [3.68, 1.838, 20.09], [2.314, 3.592, 21.915], [10.055, 8.846, 23.69], [0.091, 6.974, 16.29], [1.241, 7.104, 18.041], [2.001, 1.839, 23.73], [6.224, 8.912, 19.717], [6.092, 7.097, 23.302], [6.858, 8.778, 16.285], [4.067, 8.634, 16.268], [10.42, 7.2, 19.639], [10.39, 3.591, 19.648], [6.222, 1.894, 19.802], [3.431, 1.842, 22.198], [7.242, 1.848, 23.74], [7.564, 0.099, 21.924], [7.759, 1.82, 18.38], [7.239, 8.848, 23.736], [3.43, 5.344, 22.198], [5.072, 0.121, 19.59], [2.311, 7.092, 21.911], [8.682, 8.848, 22.216], [0.95, 8.927, 19.809], [7.396, 5.129, 16.361], [3.667, 5.342, 20.07], [4.838, 0.095, 21.717], [10.059, 1.839, 23.686], [10.09, 0.086, 21.731], [5.003, 7.051, 19.6], [7.616, 8.908, 18.253], [8.449, 10.334, 12.56], [10.329, 0.304, 13.453], [3.913, 0.46, 17.896], [10.461, 0.342, 16.008], [5.285, 10.318, 16.09], [2.521, 8.955, 17.996], [1.351, 1.966, 14.774], [9.162, 7.085, 17.84], [7.951, 2.25, 16.272], [6.054, 3.399, 14.861], [6.411, 3.127, 12.771], [2.848, 8.251, 14.451], [5.588, 6.986, 16.191], [0.886, 4.35, 14.402], [6.494, 0.194, 17.985], [4.72, 7.048, 14.109], [5.635, 7.288, 11.597], [8.891, 3.628, 18.319]]}, "structure_after_r2SCAN": {"cell_angstrom": [10.5, 10.5, 29.0], "elements": "Si O O O O O Si O O O O O Si Si O Si O O O Si O O O Si O Si Si Si O O Si Si O Si Si Si O O O Si Si O Si O O Si O O O O O Si O Si O O O O Si O Si O Si O O O O O O O O O O O O O O O Hf Hf O O O O O Hf Hf Hf Hf O O O O O O O Hf O Hf Hf O Hf O Hf Hf O O O O O Hf O O O O O O Hf O O O Hf O O Hf Hf O Hf O O Hf O Hf Hf O Hf O O O O O O Hf Hf Sm O O Ca Sm Ca O O O O Sm Ca Sm Ca O O O O", "tags": "110111110011111110000100100001110110001000001000001010101010001011100111111222121221212111212211212222212221112112122112121111122212212211122211111111111111111111", "positions_angstrom": [[9.616, 2.732, 11.404], [8.185, 8.308, 13.458], [5.498, 1.942, 7.829], [6.882, 5.975, 13.552], [4.52, 1.692, 12.245], [3.654, 8.094, 9.895], [2.621, 6.902, 9.45], [1.09, 3.436, 17.925], [8.62, 5.064, 6.73], [3.021, 6.167, 8.036], [1.998, 1.003, 12.079], [7.012, 4.522, 11.212], [5.081, 8.399, 10.585], [4.954, 0.17, 12.812], [4.607, 4.969, 12.378], [6.789, 3.491, 16.167], [8.805, 6.404, 11.836], [2.45, 4.68, 5.827], [6.457, 4.384, 8.058], [3.416, 8.642, 6.29], [3.221, 0.674, 7.469], [8.264, 5.896, 9.257], [1.993, 8.897, 7.086], [6.089, 3.212, 7.007], [1.406, 5.486, 16.113], [8.752, 9.887, 7.352], [2.376, 6.126, 6.521], [6.188, 8.374, 7.841], [5.011, 3.895, 6.004], [3.61, 1.518, 9.898], [2.967, 4.985, 11.989], [3.13, 1.927, 11.393], [9.232, 0.253, 6.052], [8.335, 5.271, 10.763], [8.408, 6.722, 13.397], [0.744, 7.982, 7.613], [3.233, 3.182, 7.822], [9.786, 8.64, 7.524], [1.154, 7.574, 9.152], [7.53, 5.58, 7.845], [8.826, 3.444, 6.631], [0.48, 1.343, 7.67], [0.002, 1.269, 6.11], [3.533, 9.895, 5.26], [9.481, 6.154, 14.482], [3.462, 3.5, 6.223], [7.404, 2.807, 6.159], [4.726, 8.61, 7.224], [8.807, 0.345, 8.671], [3.287, 2.171, 5.316], [2.685, 5.865, 10.651], [3.953, 1.818, 8.371], [8.248, 2.05, 11.924], [2.821, 0.724, 5.863], [2.078, 5.429, 13.197], [9.991, 2.781, 5.703], [2.734, 3.457, 11.468], [9.069, 2.975, 8.173], [5.446, 6.335, 12.823], [6.768, 6.92, 7.423], [9.789, 1.638, 8.73], [0.836, 6.633, 6.683], [0.856, 1.347, 13.243], [7.237, 9.408, 7.178], [5.09, 9.754, 11.468], [10.273, 1.764, 10.249], [0.15, 2.743, 12.659], [3.229, 7.18, 5.609], [1.272, 0.677, 5.349], [9.569, 4.196, 10.782], [6.534, 7.012, 18.131], [6.18, 8.647, 9.424], [0.918, 5.285, 19.689], [8.916, 5.439, 19.989], [8.911, 1.71, 19.963], [9.992, 5.291, 23.608], [1.935, 5.297, 23.647], [7.503, 3.549, 21.839], [2.34, 1.852, 18.396], [0.787, 0.041, 23.228], [3.579, 3.532, 17.997], [10.029, 3.54, 21.651], [1.936, 8.79, 23.648], [3.946, 10.161, 13.898], [4.736, 5.303, 23.589], [10.336, 0.035, 19.506], [3.367, 8.796, 22.113], [4.944, 3.53, 19.505], [2.284, 5.227, 18.148], [0.738, 8.57, 15.602], [4.738, 1.802, 23.591], [3.719, 8.762, 19.873], [10.029, 7.043, 21.651], [4.778, 7.048, 21.631], [0.947, 1.789, 19.882], [8.974, 0.02, 17.874], [8.62, 5.298, 22.135], [3.944, 6.515, 17.789], [8.619, 1.799, 22.135], [0.787, 7.043, 23.23], [7.505, 7.05, 21.84], [6.028, 0.051, 23.223], [4.736, 8.8, 23.587], [7.677, 5.304, 18.388], [0.788, 3.542, 23.23], [2.249, 0.043, 21.83], [4.777, 3.546, 21.635], [6.16, 5.156, 19.703], [6.421, 0.518, 13.409], [8.862, 8.745, 19.884], [6.029, 3.55, 23.222], [6.237, 3.357, 17.743], [1.124, 0.322, 17.783], [7.176, 5.3, 23.652], [3.619, 1.796, 20.006], [2.251, 3.546, 21.833], [9.992, 8.799, 23.607], [0.022, 6.894, 16.236], [1.162, 7.059, 17.969], [1.938, 1.792, 23.647], [6.164, 8.855, 19.66], [6.029, 7.05, 23.22], [6.814, 8.761, 16.212], [3.977, 8.636, 16.141], [10.353, 7.153, 19.572], [10.318, 3.542, 19.561], [6.17, 1.851, 19.751], [3.368, 1.795, 22.116], [7.179, 1.802, 23.657], [7.501, 0.052, 21.841], [7.684, 1.77, 18.326], [7.176, 8.802, 23.653], [3.367, 5.298, 22.115], [5.007, 0.072, 19.527], [2.248, 7.046, 21.828], [8.619, 8.801, 22.134], [0.889, 8.88, 19.735], [7.314, 5.042, 16.292], [3.598, 5.295, 19.977], [4.776, 0.049, 21.634], [9.996, 1.792, 23.604], [10.027, 0.039, 21.648], [4.947, 7.017, 19.524], [7.552, 8.859, 18.195], [8.296, 10.184, 12.441], [10.245, 0.173, 13.304], [3.854, 0.431, 17.831], [10.388, 0.204, 15.957], [5.244, 10.387, 15.984], [2.476, 8.896, 17.926], [1.298, 1.765, 14.712], [9.086, 7.02, 17.762], [7.763, 2.17, 16.176], [5.778, 3.374, 14.918], [6.337, 3.13, 12.794], [2.715, 8.273, 14.388], [5.506, 6.933, 16.062], [0.843, 4.154, 14.499], [6.441, 0.137, 17.961], [4.575, 7.108, 13.892], [5.656, 7.191, 11.462], [8.821, 3.577, 18.217]]}, "notes_on_the_results": {"known_limit": "Where our DFT code holds a lanthanide's 4f shell in the core, it uses pslibrary's PAW files with an added f projector. That projector was set by agreement with VASP, so a repeat in VASP isn't wholly independent. "}, "run_times": ["melt and quench of 2 cells with the learned potential PET-MAD, 64 runs (162 atoms): 2,143 to 5,808 s each on 4 vCPUs (AMD EPYC, Intel Xeon).", "r²SCAN relaxation in our DFT code, 128 runs (162 atoms): 126 to 911 s each on 16 vCPUs (AMD EPYC, Intel Xeon).", "HSE06 single point in our DFT code, 4 runs (162 atoms): 661 to 1,191 s each on 16 vCPUs (AMD EPYC, Intel Xeon)."]}